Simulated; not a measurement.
{"formula": "HfBe5", "space_group": "P6/mmm", "property": "Seebeck coefficient against doping and temperature", "of": {"carriers": "holes"}, "method": {"name": "Boltzmann equation at a constant relaxation time, on HSE06's bands with spin–orbit coupling, as our own script fitted them to its levels and r²SCAN's", "program": "The DFT code and BoltzTraP2 26.3.1", "known_error": "In our tests on five undoped semimetals at 300 K, it had the wrong sign in two, and missed the measured coefficients by 8 to 79 μV/K, while it gave another, Fe₂VAl, a false gap of about 1 eV. In later tests with the DFT code on ScAs and WSi₂, whose bands overlap by over 1 eV, it had the right signs, and missed their small coefficients by up to 7 μV/K. Our only test on a doped crystal whose bands overlap by over 0.1 eV in r²SCAN was Cu₃SbSe₄, which is really a semiconductor, and there it missed measured coefficients by up to 370 μV/K."}, "notes": ["Each mass is that of one parabolic band with as many holes and the same conductivity or Seebeck coefficient. Those are of the holes alone, and count the undoped crystal's own among them.", "The values without an axis are for grains of all orientations side by side.", "While one sign of carrier conducts, the coefficient depends on how the relaxation time changes with energy, and not on its length. The second set of values has scattering in proportion to the density of states, which in doped crystals missed measurements by more, nearly always falling short, and sometimes had the wrong sign. Among undoped semimetals it had the measured sign in CoSi, NbP, NbAs, TaAs and ScAs, but on r²SCAN's bands not in Fe₂VAl.", "Doping only moves the Fermi level in the static crystal's bands, which is crude at 10²¹ per cm³. Phonon drag and polarons are left out, and whether the crystal can be so doped or so heated isn't calculated."], "caution": "Some of these results are doubtful; see the notes after them.", "structure": {"cell": {"a": 4.52, "c": 3.432}, "sites": [["Hf", "1a", 0, 0, 0], ["Be", "2c", "1/3", "2/3", 0], ["Be", "3g", 0.5, 0, 0.5]], "relaxed_in": "r²SCAN", "starting_structure": "a calculated one from the Materials Project"}, "values": {"net_doping_per_cm3": [1e+18, 1e+19, 1e+20, 1e+21], "seebeck_coefficient_microvolt_per_K": {"300 K": [10, 10, 10, 9], "600 K": [16, 16, 16, 16], "900 K": [19, 19, 19, 21]}, "seebeck_coefficient_with_scattering_by_density_of_states_microvolt_per_K": {"300 K": [-7, -7, -6, 11], "600 K": [-7, -7, -6, 10], "900 K": [-6, -6, -5, 6]}, "seebeck_coefficient_by_axis_microvolt_per_K": {"a": {"300 K": [10, 10, 10, 9], "600 K": [16, 16, 16, 15], "900 K": [18, 18, 19, 20]}, "c": {"300 K": [9, 9, 9, 11], "600 K": [16, 16, 16, 18], "900 K": [19, 19, 20, 23]}}, "conductivity_over_relaxation_time_1e18_per_ohm_m_s": {"300 K": [320, 320, 320, 340], "600 K": [320, 320, 320, 340], "900 K": [330, 330, 330, 340]}, "conductivity_over_relaxation_time_by_axis_1e18_per_ohm_m_s": {"a": {"300 K": [330, 330, 330, 340], "600 K": [330, 330, 330, 340], "900 K": [330, 330, 330, 340]}, "c": {"300 K": [310, 310, 310, 330], "600 K": [320, 320, 320, 330], "900 K": [320, 320, 330, 340]}}, "undoped_seebeck_coefficient_microvolt_per_K": {"300 K": 10, "600 K": 16, "900 K": 19}, "undoped_seebeck_coefficient_with_scattering_by_density_of_states_microvolt_per_K": {"300 K": -7, "600 K": -7, "900 K": -6}, "undoped_seebeck_coefficient_by_axis_microvolt_per_K": {"a": {"300 K": 10, "600 K": 16, "900 K": 18}, "c": {"300 K": 9, "600 K": 16, "900 K": 19}}, "undoped_conductivity_over_relaxation_time_1e18_per_ohm_m_s": {"300 K": 320, "600 K": 320, "900 K": 330}, "undoped_conductivity_over_relaxation_time_by_axis_1e18_per_ohm_m_s": {"a": {"300 K": 330, "600 K": 330, "900 K": 330}, "c": {"300 K": 310, "600 K": 320, "900 K": 320}}, "undoped_carriers_of_each_sign_per_cm3": {"300 K": 2.1e+21, "600 K": 2.1e+21, "900 K": 2.3e+21}, "fermi_level_below_the_valence_band_top_eV": {"300 K": [0.61, 0.61, 0.61, 0.65], "600 K": [0.6, 0.61, 0.61, 0.65], "900 K": [0.6, 0.6, 0.6, 0.65]}, "conductivity_mass_in_electron_masses": {"300 K": [0.32, 0.32, 0.33, 0.37], "600 K": [0.34, 0.34, 0.34, 0.38], "900 K": [0.36, 0.36, 0.36, 0.39]}, "seebeck_mass_in_electron_masses": {"300 K": [1.6, 1.6, 1.6, 1.7], "600 K": [1.6, 1.6, 1.6, 1.6], "900 K": [1.5, 1.5, 1.5, 1.6]}, "highest_power_factor_over_relaxation_time_1e10_W_per_m_K2_s": {"300 K": 3.0, "600 K": 9.1, "900 K": 15}, "doping_at_that_power_factor_per_cm3": {"300 K": 4e+20, "600 K": 1e+21, "900 K": 1e+21}, "seebeck_coefficient_at_that_power_factor_microvolt_per_K": {"300 K": 10, "600 K": 16, "900 K": 21}, "overlap_of_these_bands_eV": 1.6}, "ground_state": {"method": "r²SCAN", "program": "dft", "energy_above_hull_meV_per_atom": 0, "magnetic_order": "none"}, "notes_on_the_results": {"notes": ["The bands are r²SCAN's, corrected by a fit to HSE06's own levels at 88 k-points. Near the edges the fit misses a point that is left out of it by about 10 meV, on average.", "The bands have an overlap of 1.60 eV, against an overlap of 1.36 eV in r²SCAN with spin–orbit coupling. A narrow gap or an overlap can change much with the method, and these results with it.", "Within 0.3 eV of their top, the valence bands have maxima at H (2 valleys) and at a point near k = (0.5, 0, 0.2) (6 valleys, 0.15 eV lower). Here k is in the reciprocal axes of the conventional cell. Valleys with a barrier of under 15 meV between them count as one.", "BoltzTraP2 interpolated the bands from 763 k-points that symmetry leaves distinct, and misses further points in and around the overlap by about 6 meV.", "If the real crystal has a gap, even HSE06 may leave it too narrow or closed, since the structure was relaxed without one, which can move the bonds that set it.", "The undoped crystal's own electrons and holes change the coefficient by 10 μV/K or more up to 10²¹ per cm³ at 300 K, up to 10²¹ at 600 K and up to 10²¹ at 900 K, and the second set's often at heavier doping and lower temperature too. Those values hang on the overlap, and on giving electrons and holes the same relaxation time.", "The undoped values hang on the overlap, and the coefficient above all on the assumption that electrons and holes have the same relaxation time. At 300, 600 and 900 K the two sets disagree even in its sign, so the bands alone don't settle it.", "The highest power factor is sought among the dopings of 10¹⁷ to 10²¹ per cm³ that give the coefficient the carriers' own sign, and leave the Fermi level within 0.5 eV of the overlap. At 600 and 900 K it is still rising at one of those limits. At 300, 600 and 900 K its coefficient is under 100 μV/K in size, so the carriers' own conduction of heat would leave a poor thermoelectric."]}, "run_times": {"this_property": ["r²SCAN+SOC single point with band energies, 7 runs (6 atoms, 972 k-points): from 6 s (bands at 60 k-points) to 11 s (bands at 20 k-points) on 16 vCPUs (AMD EPYC), summing to 63 s.", "r²SCAN+SOC single point with band energies (6 atoms, 972 k-points, bands at 10 k-points): 13 s on 4 vCPUs (AMD EPYC).", "Gaussian-process model of a hybrid's correction to the bands, 4 runs: 2 s each on 4 vCPUs (AMD EPYC), summing to 8 s.", "HSE06+SOC single point with band energies, 3 runs (6 atoms, 150 k-points, light settings): from 35 s (bands at 28 k-points) to 37 s (bands at 20 k-points) on 16 vCPUs (AMD EPYC), summing to 1.8 min.", "BoltzTraP2, band interpolation and Boltzmann transport (6 atoms, 7 bands, 763 irreducible k-points): 83 s on 4 vCPUs (AMD EPYC).", "BoltzTraP2, band interpolation and search for valleys (6 atoms, 7 bands, 763 irreducible k-points): 65 s on 4 vCPUs (AMD EPYC).", "Together these used 57 vCPU-minutes."]}}